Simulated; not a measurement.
{"material": "amorphous Sb₃₀Ge₁₇Te₃₄Se₁₉", "nominal_atomic_percent": {"Ge": 17.0, "Sb": 30.0, "Se": 19.0, "Te": 34.0}, "how_its_cells_were_made": "A learned potential (a NEP) cooled 6 melts of about 100 atoms (starting temperature 1200 K) at 0.7 to 2.1 K/ps, under 0.3 GPa, and another, PET-MAD, annealed them. VASP, in r²SCAN+rVV10 without spin, then relaxed each glass's atoms and volume at 0 K. The melts were cooled under a load, which was chosen to bring six trial glasses near their measured densities. So fast a quench leaves more disorder than a real glass has, and the composition may really crystallise or unmix.", "cell": "Number 2 of 6. One cell's values scatter about the glass's.", "atoms_in_the_cell": {"Ge": 17, "Sb": 30, "Se": 19, "Te": 34}, "structure": {"method": "A learned potential's quench, last relaxed in r²SCAN+rVV10 by our DFT code.", "cubic_cell_side_angstrom": 14.68, "positions_angstrom": {"Ge": [[13.3, 8.81, 5.41], [10.34, 0.24, 12.46], [13.39, 0.54, 3.81], [1.21, 7.59, 7.75], [9.13, 1.14, 10.5], [7.14, 2.89, 7.25], [3.31, 9.41, 0.82], [8.61, 9.82, 6.33], [7.33, 2.79, 3.86], [6.85, 14.03, 1.04], [4.32, 6.48, 2.18], [2.78, 10.89, 10.74], [4.96, 6.94, 9.57], [3.91, 12.37, 3.53], [2.51, 7.22, 9.81], [3.32, 1.06, 10.72], [7.41, 4.09, 9.42]], "Sb": [[12.46, 10.05, 12.01], [0.81, 9.92, 6.46], [3.44, 12.96, 14.06], [9.1, 9.18, 14.26], [4.69, 12.81, 8.08], [3.42, 2.83, 6.96], [14.56, 1.6, 1.61], [7.92, 10.0, 2.18], [11.19, 2.26, 14.35], [13.26, 1.23, 10.15], [2.31, 0.83, 5.12], [11.39, 5.02, 11.21], [11.99, 8.5, 7.77], [7.89, 13.41, 4.82], [11.88, 10.63, 3.96], [6.53, 3.16, 0.02], [11.14, 7.44, 0.69], [0.16, 12.18, 1.83], [9.64, 12.02, 9.55], [11.03, 11.29, 14.3], [2.34, 3.73, 0.5], [0.91, 12.87, 10.59], [1.2, 6.62, 3.32], [4.38, 7.17, 13.29], [8.97, 6.28, 9.71], [1.47, 5.09, 11.19], [8.01, 6.3, 5.5], [11.44, 3.52, 4.16], [6.18, 13.2, 10.58], [4.3, 8.56, 5.73]], "Se": [[7.23, 2.42, 11.11], [5.05, 4.58, 9.4], [3.58, 10.5, 8.54], [6.22, 7.62, 11.48], [4.72, 11.37, 12.02], [11.04, 0.97, 3.69], [12.09, 13.84, 11.16], [8.29, 14.42, 8.78], [5.78, 7.63, 3.81], [6.05, 4.45, 5.76], [13.85, 12.96, 4.34], [2.42, 14.17, 8.84], [2.64, 13.06, 5.72], [1.64, 0.03, 12.34], [1.9, 8.78, 11.53], [13.43, 6.7, 4.26], [5.36, 1.27, 7.65], [8.71, 1.88, 5.81], [7.21, 11.08, 9.41]], "Te": [[1.31, 6.32, 0.29], [1.4, 10.87, 14.05], [9.79, 8.62, 4.02], [2.71, 6.17, 6.11], [5.65, 0.03, 3.5], [2.31, 14.1, 1.94], [13.72, 6.32, 8.45], [5.33, 11.33, 0.95], [9.14, 4.83, 3.1], [1.41, 3.78, 3.56], [10.34, 11.83, 6.63], [9.25, 12.53, 2.39], [10.92, 2.73, 9.28], [6.43, 11.05, 5.12], [10.14, 9.25, 10.69], [8.91, 12.75, 12.85], [10.24, 5.67, 7.21], [13.43, 3.04, 12.75], [2.24, 9.95, 3.27], [12.86, 7.46, 13.07], [9.67, 4.56, 13.38], [5.24, 0.79, 13.84], [13.27, 14.33, 7.62], [13.18, 14.06, 0.36], [4.69, 3.62, 2.25], [1.61, 2.9, 9.33], [8.52, 1.63, 1.37], [3.83, 4.21, 12.62], [6.4, 6.7, 0.47], [6.47, 7.95, 7.69], [13.01, 9.49, 1.5], [14.3, 1.72, 6.1], [13.77, 10.67, 8.56], [12.76, 3.94, 1.68]]}}, "density": {"method": "The volume that VASP's r²SCAN+rVV10 gave after the learned potential's quench.", "known_error": "It was about 4% under the measured density in 32 chalcogenide glasses and films.", "g_per_cm3": 5.63}, "thermal_conductivity": {"method": "Calculated by the harmonic theory of Allen and Feldman, in r²SCAN+rVV10 without spin, by our plane-wave PAW DFT code. That relaxed the cell's atoms again at its volume, to 0.003 eV/Å, and found its force constants by perturbation theory, at 300 eV and Γ. They were interpolated to 4×4×4 wavevectors. The long-ranged forces of the Born charges are left out in this cell, where the filled and empty levels at that k-point, which may be a defect's, lie within 0.5 eV, and the levels there are smeared by 0.05 eV. A mode's diffusivity sums its couplings to the others by the heat flux, and we gave that sum's delta function a Gaussian's standard deviation of 0.31 meV, which is four spacings of the lower half of the modes. The modes have Bose–Einstein statistics, and the structure is frozen at every temperature. Anharmonicity, the long free paths of sound waves, any electrons' heat and a film's interfaces are left out.", "known_error": "It usually reads low, and it failed its check on changes. For about 35 chalcogenide glasses and films at room temperature, it gave a median of about 0.75 of the measured value, and 0.6 to 1.15 for eight in ten. Most bulk selenides read about 0.7, as did Ge₂Sb₂Te₅, the best-measured film, while one laboratory's films and two Te-rich glasses mostly read high. It followed the changes among bulk Ge–Ga–Se glasses, but among like tellurides it did worse than assuming none. Other temperatures are unchecked, and many such glasses soften or crystallise below 600 K.", "cautions": ["Some of these results are doubtful; see the notes after them."], "at_300_k_w_per_m_k": 0.167, "along_x_y_and_z_at_300_k_w_per_m_k": [0.157, 0.164, 0.181], "by_temperature_w_per_m_k": {"100 K": 0.155, "150 K": 0.162, "200 K": 0.165, "250 K": 0.167, "300 K": 0.167, "400 K": 0.168, "500 K": 0.169, "600 K": 0.169}, "notes_on_the_results": {"cautions": ["In this cell, some interpolated modes away from Γ are imaginary, and are left out."]}}, "notes_on_the_results": {"remarks": ["1 of the 6 melts showed Bragg peaks at first, and ended amorphous only when cooled again, faster."]}, "run_times": ["r²SCAN+rVV10 relaxation, perturbation theory and Allen–Feldman sums in our DFT code (100 atoms): 1,060 s on 16 vCPUs (AMD EPYC)."]}